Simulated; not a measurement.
{"formula": "BaTi5O11", "space_group": "P2_1/c", "property": "point defect", "of": {"defect": "F on O's site", "site": ["O", "4e", 0.2114, 0.5716, 0.6713]}, "method": {"name": "r²SCAN supercell at one k-point, searched from several starting structures in PBEsol, relaxed in VASP, given its energies by single points in our DFT code, corrected for its size, and set against HSE06's band edges, with VASP's changes of energy in a larger supercell of 272 atoms", "program": "VASP 6.6.1 for the supercells' structures, with our DFT code for their energies, our DFT code for the band edges and the permittivity, and pydefect 0.10.1 for the correction", "known_error": "Twenty donors' levels were 0.15 eV from measured ones on average, but the seven deeper than 0.1 eV were 0.4 off and the worst 1.4; formation energies were 0.5 eV off for Schottky and Frenkel pairs, nearly all in halides, and a like calculation of neutral oxygen vacancies was 0.8 eV off; those tests had no larger supercell. All those tests but the oxygen vacancies' had VASP's energies for the supercells, and not our DFT code's. The cells weren't relaxed again in our DFT code, which would usually change the energies only slightly. A capture's relaxation and emission peak are more sensitive to that."}, "notes": ["Only the nearest neighbours are listed, so longer bonds may be left out. An element's sites are numbered in the order in which the structure lists them. In such a compound of Ti, HSE06's gap may be too wide as well as too narrow, and the levels' depths err with it. The edges' error also passes into the formation energies of charged states, and of those with a shallow or localised carrier.", "The remaining notes are on the crystal's structure and ground state.", "In a wide-gap oxide of Ti, V, Nb, Ta, Mo or W, the gap in r²SCAN is typically 0 to 15% below the measured edge of absorption, by our tests."], "caution": "Some of these results are doubtful; see the notes after them.", "structure": {"cell": {"a": 7.545, "b": 14.091, "c": 9.939, "beta": 130.28}, "sites": [["Ba", "4e", 0.0344, 0.0823, 0.2346], ["Ti", "4e", 0.0239, 0.661, 0.6559], ["Ti", "4e", 0.2395, 0.1758, 0.6894], ["Ti", "4e", 0.295, 0.6611, 0.0512], ["Ti", "4e", 0.4764, 0.5095, 0.7314], ["Ti", "4e", 0.4906, 0.1743, 0.07], ["O", "4e", 0.0195, 0.6037, 0.84], ["O", "4e", 0.0123, 0.7477, 0.0063], ["O", "4e", 0.2114, 0.5716, 0.6713], ["O", "4e", 0.2346, 0.2394, 0.8709], ["O", "4e", 0.2474, 0.0871, 0.0254], ["O", "4e", 0.2666, 0.7412, 0.8749], ["O", "4e", 0.2809, 0.0833, 0.5835], ["O", "4e", 0.2991, 0.5909, 0.2281], ["O", "4e", 0.4799, 0.2412, 0.2428], ["O", "4e", 0.4988, 0.0979, 0.9119], ["O", "4e", 0.5063, 0.5745, 0.1065]], "relaxed_in": "r²SCAN", "starting_structure": "a measured one from the Crystallography Open Database"}, "values": {"host_band_gap_eV": 4.29, "stable_charges": [1, 0], "further_charges_may_be_stable": true, "transition_levels": [{"charges": "+1/0", "above_valence_band_eV": 3.71, "below_conduction_band_eV": 0.58, "kind": "electron localised at the defect"}], "formation_energy_with_fermi_level_at_valence_band_top_eV": {"+1": -3.32, "0": 0.39}, "formation_energy_with_fermi_level_in_mid_gap_eV": -1.18, "growth_for_these_energies": {"favours_the_defect": "most", "chemical_potentials_from_elements_at_0_K_eV": {"F": -4.45, "O": -3.76}, "in_equilibrium_with": ["solid TiO₂ from the Materials Project", "solid Ba₂Ti₉O₂₀ from the Materials Project", "solid BaF₂ from the Materials Project", "solid Ba₃Ti₂₀O₄₀ from the Materials Project"]}, "unpaired_electrons": {"+1": 0, "0": 1}, "capture_of_a_carrier": {"charge_before": 0, "captures": "hole", "zero_phonon_line_eV": 3.71, "relaxation_energy_eV": 0.9, "mean_phonon_energy_meV": 75, "huang_rhys_factor": 11.9, "classical_barrier_to_nonradiative_capture_eV": 2.21, "emission_peak_if_radiative_eV": 2.81, "emission_width_at_300_K_eV": 0.65}}, "ground_state": {"method": "r²SCAN", "program": "our DFT code", "energy_above_hull_meV_per_atom": 1, "magnetic_order": "none"}, "notes_on_the_results": {"notes": ["Charges from +1 to −1 were calculated, in a supercell of 136 atoms whose images lie 9.9 Å apart. There, at one mean-value k-point, away from Γ, VASP relaxed 33 defect structures with PBEsol, and then, with r²SCAN, the best at each charge that the defect held. A relaxation stops, often at its first step in the second functional, once it is predicted to gain under 4 meV more in the first or 8 meV in the second, and that gain is counted. One that runs out of steps may have up to 50 meV left. The size correction (after Kumagai and Oba) uses a static permittivity of 41 to 60 by axis. Each of three sites of O had its own search through the charges. The numbers here are for the site O3, on which the defect costs least in r²SCAN, to within 0.05 eV, at a charge of 0. Of the eleven sites that O has, only three were calculated.", "Aligned by the mean electrostatic potential, HSE06's valence-band top lies 0.66 eV below r²SCAN's, and its conduction-band bottom 0.51 eV above r²SCAN's, whose gap is 3.12 eV with the supercell's settings. Unless it is said below, a deep level stays put while those edges move, so its depth changes by that edge's shift.", "The formation energies and levels are from single points in our DFT code with r²SCAN, at the same k-point, on the structures that VASP relaxed: the perfect cell's and the defect's at a charge of +1, and also as the trapped electron distorts it. The elements' energies are our DFT code's too, as the chemical potentials are. The structures, the spins, the orbitals that decide which states count, the changes in the larger supercell and the relaxation that follows a capture are VASP's. So are r²SCAN's own gap and band edges above, and the energy by which the perfect crystal traps a carrier, which therefore compares only roughly with the energies here. Any other structure's energy is VASP's, plus the two codes' difference at the nearest of those charges.", "With r²SCAN, VASP also relaxed the states that are stable or nearly so in a larger supercell, of 272 atoms whose images lie 15.3 Å apart, and corrected them likewise. That changed their energies by +0.01 eV at +1 and −0.01 eV at 0 with the electron trapped. The results include those changes, while the structures, the relaxation that follows a capture and any other state's energy are the first cell's. Counting from the valence-band top, the first cell alone gave (+1/0) at 3.73 eV.", "At the level (+1/0) the electron is localised on a single Ti (one with 1 F and 5 O neighbours). Its energy is taken from the orbital that it fills, in the distorted cell with that orbital empty, since r²SCAN would spread it out, and moves with the conduction-band bottom from r²SCAN to HSE06. It isn't known whether the defect can turn negative, since no starting structure put a second electron into the first one's distortion.", "At a charge of +1, it has 2 Ti at 2.06 Å and 1 Ba at 2.81 Å, where O had 2 Ti at 1.82 to 1.89 Å and 1 Ba at 2.82 Å. At a charge of 0 the defect has the localised electron. 65% of its orbital is on one Ti, with 16% on another Ti nearby. The first Ti's 5 bonds to O, of 1.89 to 2.03 Å, lengthen by between 0.00 and 0.10 Å, and its bond to F, of 2.05 Å, lengthens by 0.01 Å.", "These energies put the crystal 1 meV per atom above its competing phases of other formulas, which is within the functional's error, so it is taken as level with them, which narrows the chemical potentials' range or fixes them.", "At a charge of 0 the defect can capture a hole from the valence-band top, which frees 3.71 eV. The atoms then move, by 1.7 amu^½ Å in mass-weighted distance, and give 0.90 eV to phonons, so the emission peaks at 2.81 eV. Of that relaxation, 0.25 eV is the correction for the cell's size, mostly for the ions' polarisation beyond it. The motion and its forces are only those within the cell. By the forces that set off that motion, the phonons' mean energy is 75 meV, and so the Huang–Rhys factor is 12. That makes the band 0.61 eV wide at half its height in the cold, and 0.65 eV at 300 K. The two states' parabolas cross 2.2 eV up, which is the classical barrier to capture without light. Any error in HSE06's gap passes into these energies. Stiff modes rule the phonons' mean energy, so the Huang–Rhys factor is a lower bound. The hole is taken from its band's edge, though by this method it first traps itself in this crystal, by 0.63 eV, which would lower the zero-phonon line by as much. In our tests in GaN, this method's emission peaks were 0.15 to 0.9 eV too low.", "At a charge of −1 the extra electrons spread widely from each of the search's usual starting structures that settled in PBEsol, whose conduction band lies too low. So four distorted starting structures were relaxed again at a k-point where that band lies 0.13 eV higher. None gave a settled structure with those electrons localised in the gap. A DX centre isn't ruled out.", "The levels on the other sites are only for information, and are from r²SCAN's energies in the first supercell, counted from HSE06's valence-band top. On O9 it costs 0.01 eV more in mid-gap, and has (+1/0) at 3.85 eV. On O8 it costs 0.09 eV more in mid-gap, and has (+1/0) at 3.86 eV.", "By this method an electron also traps itself in the perfect crystal, by 0.36 eV, so no more than the rest of its depth binds it to the defect.", "F₂ and O₂ are taken as no richer than at 1000 K and 1 bar, and all else is at 0 K. With the Fermi level less than 3.32 eV above the valence-band top its energy is below zero, so it would form until it had pushed the Fermi level back."]}, "run_times": {"this_property": ["Our DFT code, r²SCAN single point, 4 runs: from 27 s (68 atoms, 12 k-points) to 2.6 min (136 atoms, 1 k-point) on 4 vCPUs (Intel Xeon), summing to 7.9 min.", "Our DFT code, HSE06 single point with band energies (68 atoms, 8 k-points, bands at 4 k-points): 9.8 min on 32 vCPUs (Intel Xeon).", "Our DFT code, r²SCAN single point with band energies, 2 runs (68 atoms, 24 k-points): 56 s (bands at 4 k-points) and 91 s (bands at 12 k-points) on 4 vCPUs.", "Our DFT code, r²SCAN DFPT Γ-point phonons, permittivity and Born charges with their ground state (68 atoms, 12 k-points, further k-points of its own for the field's response): 8.8 min on 16 vCPUs (AMD EPYC).", "pydefect, finite-size charge corrections, 50 runs: 2 to 11 s each on 4 vCPUs (AMD EPYC), summing to 3.0 min.", "Its runs, timed or not, include those on the perfect crystal, and any on an element, but not those behind its hull of competing phases."]}}